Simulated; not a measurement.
{"formula": "LaCoPO", "space_group": "P4/nmm", "property": "band gap", "method": {"name": "HSE06, without phonons or spin–orbit coupling", "program": "dft", "known_error": "In our tests HSE06 left no gap in two magnets that are measured to have one of about 1 eV or more."}, "notes": ["The calculation keeps the crystal's symmetry, so it could miss a gap that needs orbitals or charges to order, or atoms to pair.", "The remaining notes are on the crystal's structure and ground state.", "r²SCAN can give a metal moments that are too large, or that the real one lacks, and can choose the wrong order."], "caution": "The crystal's structure or ground state is in some doubt; see the notes after the results.", "structure": {"origin_choice": 2, "cell": {"a": 3.942, "c": 8.415}, "sites": [["La", "2c", 0.25, 0.25, 0.3481], ["Co", "2a", 0.75, 0.25, 0], ["P", "2c", 0.25, 0.25, 0.8775], ["O", "2b", 0.75, 0.25, 0.5]], "relaxed_in": "r²SCAN", "starting_structure": "a calculated one from the Materials Project"}, "values": {"band_gap_eV": 0.0, "sizes_of_the_largest_moments_within_atomic_spheres_μB": {"Co": 0.82}}, "measured": ["Measured: band gap 0 eV (metallic, no gap).", "Measured: ordered moment 0.295 μB (powder, for Co, dc magnetisation in the ferromagnetic phase)."], "ground_state": {"method": "r²SCAN", "program": "dft", "energy_above_hull_meV_per_atom": 0, "band_gap_eV": 0.0, "magnetic_order": "ferromagnetic", "kind_of_order_is_decided_in_this_method": false}, "notes_on_the_results": {"notes": ["Neither spin has a gap at the Fermi level in HSE06.", "The remaining notes are on the crystal's structure and ground state.", "The magnetic order is undecided, since the lowest states are too close to rank with confidence."]}, "run_times": {"this_property": ["HSE06 single point with band energies, 2 runs (8 atoms, 128 k-points, bands at 6 k-points, spin-polarised): 2.9 to 3.3 min each on 16 vCPUs (AMD EPYC).", "PBEsol+U single point, 2 runs (8 atoms, 18 k-points, spin-polarised): 4 to 8 s each on 4 vCPUs (Intel Xeon).", "PBEsol+U search for the lowest filling of the orbitals (8 atoms, 18 k-points, spin-polarised, light settings): 11 s on 4 vCPUs (Intel Xeon).", "Together these used 1.7 vCPU-hours."]}}